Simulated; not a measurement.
{"formula": "La3CS2", "space_group": "Fddd", "property": "surface energy and work function", "of": {"face": "(1 1 1)", "termination": "LaS, with S at 0.53 Å beneath it as cut"}, "method": {"name": "r²SCAN on a slab", "program": "dft", "known_error": "In our r²SCAN tests, work functions were 0.2 eV too low on average and up to 0.7 (37 faces of 16 crystals), and five elements' mean surface energies within 21% of measurement; compounds' are untested."}, "notes": ["The surface stress is rough: in our test on one face of a metal, it went from 0.8 to 1.9 N/m with the mesh and the thickness.", "The cut breaks 17.8 La–S (2.91 to 3.06 Å), 7.8 La–La (3.64 to 3.97 Å) and 2.2 La–C (2.71 Å) bonds per nm², for the two new faces together.", "The slab is bare and stoichiometric. A learned potential (PET-OMat) chose its cut and starting positions, from which r²SCAN relaxed it. A reconstruction may have been missed, and no other thickness was tried."], "structure": {"origin_choice": 2, "cell": {"a": 8.241, "b": 11.599, "c": 24.355}, "sites": [["La", "16e", 0.3473, 0.125, 0.125], ["La", "32h", 0.1124, 0.3619, 0.2139], ["C", "16g", 0.125, 0.125, 0.0408], ["S", "16g", 0.125, 0.125, 0.377], ["S", "16g", 0.125, 0.125, 0.5443]], "relaxed_in": "r²SCAN", "starting_structure": "a calculated one from the Alexandria database", "slab": {"atoms": 48, "thickness_A": 13.0, "surface_cell": {"a": 7.11, "b": 12.86, "gamma": 100.7}}}, "values": {"surface_energy_J_per_m2": 1.21, "work_function_eV": 3.16, "tensile_surface_stress_averaged_over_directions_N_per_m": 0.0, "outer_atoms_move_out_from_slab_middle_A": {"S": -0.09, "La": -0.33}}, "ground_state": {"method": "r²SCAN", "program": "dft", "energy_above_hull_meV_per_atom": 8, "magnetic_order": "none"}, "run_times": {"this_property": ["The learned potential PET-OMat, first guess at the structure, which DFT may not use (24 atoms): 7 s on 4 vCPUs (AMD EPYC).", "The learned potential PET-OMat, screening and relaxations of candidate slabs, 4 runs: from 61 s (at most 200 atoms, 1 face) to 2.5 min (at most 112 atoms, 13 faces) on 16 vCPUs, summing to 6.9 min.", "r²SCAN relaxation in a fixed cell, 4 runs (cell with vacuum): from 41 s (24 atoms, 36 k-points, 6 steps) to 2.2 min (48 atoms, 18 k-points, 6 steps) on 16 vCPUs, summing to 5.3 min.", "r²SCAN single point (48 atoms, 35 k-points, cell with vacuum): 5.2 min on 4 vCPUs (Intel Xeon Platinum 8488C).", "r²SCAN single point, 6 runs: from 30 s (24 atoms, 64 k-points, cell with vacuum) to 3.6 min (24 atoms, 420 k-points) on 16 vCPUs, summing to 12 min.", "Together these used 6.8 vCPU-hours.", "These runs were for 4 cuts of its faces together."]}}